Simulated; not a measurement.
{"formula": "Cs2HgCl4", "space_group": "Pnma", "property": "relaxed structure and ground state", "method": {"name": "rev-vdW-DF2", "program": "VASP 6.6.1", "in_general": "The crystal is relaxed with density functional theory in VASP, a plane-wave PAW code, using rev-vdW-DF2, a nonlocal van der Waals functional, with spin. DFT starts from a learned potential's guess (PET-MAD or PET-OMat) where that lies near the starting structure, and from the starting structure too where the guess goes far. A few collinear magnetic orders are tried wherever a moment survives, and the relaxation keeps the starting symmetry unless such an order lowers it. All this is at 0 K, for perfectly ordered crystals, without zero-point energy, spin–orbit coupling or a Hubbard U. VASP gives the energies, forces and stresses, and our own optimiser moves the atoms and the cell, with the stress corrected for the finite cutoff."}, "values": {"volume_Å3_per_atom": 35.06, "density_g_per_cm3": 4.12, "formation_energy_eV_per_atom": -1.579, "band_gap_eV": 2.77, "least_direct_gap_eV": 2.77, "magnetic_order": "none"}, "structure": {"cell": {"a": 9.907, "b": 7.482, "c": 13.242}, "sites": [["Cs", "4c", 0.02, 0.25, 0.1714], ["Cs", "4c", 0.3842, 0.25, 0.9164], ["Hg", "4c", 0.2867, 0.25, 0.5784], ["Cl", "4c", 0.0354, 0.25, 0.9031], ["Cl", "4c", 0.1799, 0.25, 0.4032], ["Cl", "8d", 0.1705, 0.5181, 0.6535]], "relaxed_in": "rev-vdW-DF2", "starting_structure": "a calculated one from the Materials Project", "before_relaxation": {"space_group": "Pnma", "cell": {"a": 9.948, "b": 7.573, "c": 13.672}, "sites": [["Cs", "4c", 0.0157, 0.25, 0.1773], ["Cs", "4c", 0.3851, 0.25, 0.9252], ["Hg", "4c", 0.2881, 0.25, 0.5756], ["Cl", "4c", 0.0354, 0.25, 0.9144], ["Cl", "4c", 0.1788, 0.25, 0.4069], ["Cl", "8d", 0.1754, 0.5139, 0.6519]]}}, "notes_on_the_results": {"notes": ["Relaxed Cs₂HgCl₄: space group Pnma, 28 atoms in the primitive cell, 35.06 Å³ per atom, 4.12 g/cm³", "Neighbours: Cs1 has 9 Cl at 3.45 to 3.91 Å. Cs2 has 8 Cl at 3.46 to 3.80 Å [3 more Cl at 4.49 to 4.54 Å]. Hg has 4 Cl (1 at 2.48, 2 at 2.52 and 1 at 2.55 Å) [HgCl₄ tetrahedron, angles 100 to 120°]. Cl1 has 1 Hg at 2.48 Å and 4 Cs (1 at 3.46, 1 at 3.56 and 2 at 3.91 Å). Cl2 has 1 Hg at 2.55 Å and 5 Cs at 3.45 to 3.80 Å. Cl3 has 1 Hg at 2.52 Å and 4 Cs at 3.46 to 3.63 Å. The shortest Cs–Hg distance is 3.99 Å.", "Formation energy: −1.579 eV per atom, from bcc Cs (space group Im-3m), β-Hg (space group I4/mmm; rev-vdW-DF2 puts this form 18 meV per atom lower than α-Hg) and Cl₂ molecules.", "Magnetism: no moments survive from a start with parallel spins.", "Band gap (rev-vdW-DF2): 2.77 eV, direct, at Γ."]}, "run_times": {"this_calculation": ["The learned potential PET-MAD, first guess at the structure, which DFT may not use (28 atoms): 12 s on 4 vCPUs (AMD EPYC).", "VASP, rev-vdW-DF2 single point (28 atoms, 8 k-points, spin-polarised, light settings): 4.2 min on 32 vCPUs (Intel Xeon).", "The learned potential PET-OMat, finite-difference Hessian to precondition DFT's relaxation, 2 runs (28 atoms): 11 to 12 s each on 4 vCPUs (AMD EPYC).", "VASP, rev-vdW-DF2 relaxation, 2 runs (28 atoms): 10 min (8 k-points, 4 steps) and 12 min (24 k-points, 3 steps) on 32 vCPUs.", "VASP, rev-vdW-DF2 single point with band energies (28 atoms, 12 k-points, bands at 51 k-points): 13 min on 32 vCPUs (Intel Xeon).", "Together these used 21 vCPU-hours."]}}